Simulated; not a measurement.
{"formula": "Sc2VRu3", "space_group": "Cmmm", "property": "optical response and colour of a metal", "method": {"name": "r²SCAN", "program": "dft", "known_error": "In our tests on 21 metals, its reflectance near 633 nm missed the measured one by 4 percentage points in the median, but by 19 to 28 in copper, TiN and AuAl₂, and in an earlier test by 38 in VN."}, "notes": ["The spectrum is that of independent particles, without local fields or spin–orbit coupling. The free electrons' damping isn't calculated, but taken as 0.1 eV. The transitions between bands are smeared by 0.1 eV, and their lifetimes, which would smooth peaks and dips, are left out.", "A reflectance is a flat surface's at normal incidence, and the colour is that of its mirror reflection in daylight. They and ε are means over polarisations. The film is free-standing and has that mean ε, and the sunlight is AM1.5G. The sphere is far smaller than the wavelength, and a value for a range is a mean over photon energy.", "The lowest plasmon is taken as the first energy at which ε₁ rises through zero with an ε₂ under 2, or under 5 if that zero is sharp. The strongest peak of energy loss can lie far higher. Over 8 eV ε₁ often grazes zero, so the plasmon can be many eV wide, and another zero could have counted. Its energy hasn't been tested against measurement."], "values": {"unscreened_plasma_energy_of_free_electrons_eV": 4.89, "least_unscreened_plasma_energy_over_polarisations_eV": 4.59, "polarisation_of_plasmon_and_onset": "along a", "lowest_plasmon_eV": 10.9, "interband_onset_eV": null, "reflectance_percent": {"450 nm": 59, "550 nm": 61, "633 nm": 62, "650 nm": 62}, "permittivity_at_633_nm": {"ε1": 4.8, "ε2": 40}, "interband_ε2": {"0.5 eV": 28, "0.75 eV": 23, "1 eV": 15, "1.25 eV": 18, "1.5 eV": 31, "2 eV": 38, "3 eV": 21, "5 eV": 14}, "colour_CIELAB": {"L*": 82, "a*": 1, "b*": 2, "C*": 2}, "sunlight_absorbed_by_an_opaque_piece_percent": 41, "daylight_through_a_10_nm_film_percent": 13, "width_of_hyperbolic_range_eV": 0.0, "absorption_of_a_small_sphere_in_water_um2_per_um3": {"400 to 700 nm": 9.4, "700 to 1350 nm": 3.4}, "mean_interband_ε2_from_800_to_2500_nm": 22}, "structure": {"cell": {"a": 4.402, "b": 13.188, "c": 6.304}, "sites": [["Sc", "2a", 0, 0, 0], ["Sc", "2d", 0, 0, 0.5], ["Sc", "4i", 0, 0.3338, 0], ["V", "4j", 0, 0.3327, 0.5], ["Ru", "4l", 0, 0.5, 0.2636], ["Ru", "8n", 0, 0.1723, 0.2697]], "relaxed_in": "r²SCAN", "starting_structure": "a calculated one from the Alexandria database"}, "ground_state": {"method": "r²SCAN", "program": "dft", "energy_above_hull_meV_per_atom": 0, "magnetic_order": "none"}, "notes_on_the_results": {"notes": ["The free electrons' plasma energy is 4.89 eV (5.2 along a, 4.9 along b and 4.6 along c). The plasmon is given for light polarised along a, where the crystal conducts best. That polarisation's ε₁ first rises through zero at 0.98 eV, but with an ε₂ of 17 that is too damped to count as a plasmon. The lowest zero that is sharp, or has little loss, is the plasmon at 10.90 eV.", "Up to 8 eV, the mean ε₂ of the transitions between bands has a local peak of 43 at 1.8 eV. For light polarised along a, the ε₂ of the transitions between bands is already over 1 at 0.3 eV, the lowest energy that is looked at, so no onset is given. A clear window, in which it stays under 1 just above the plasmon, is looked for only where the plasmon lies under 5 eV.", "At 633 nm, depending on the polarisation, it reflects 62% along a, 61% along b and 64% along c, a contrast of 3 points.", "Between 0.5 and 5 eV, a small sphere of it in water absorbs with its most prominent peak at 0.97 eV, where its cross-section for each volume is 5.4 μm² per μm³ and ε is −1.1 + 16i for the polarisation that absorbs most. By 5 eV that cross-section has risen further, to 38. The sphere's plasmon needs ε₁ near −3.5 and a small ε₂.", "From 2.04 eV to 2.63 eV, ε₁ is negative for one polarisation and positive for another, and that is the widest of several such stretches. But to count as hyperbolic it has to be larger in size than ε₂ in both, and no such range is 0.05 eV wide. Within that stretch it comes nearest at 2.44 eV, where ε is 4.3 + 27i along a, 0.09 + 29i along b and −5.1 + 27i along c."]}, "run_times": {"this_property": ["r²SCAN single point with independent-particle optics (12 atoms, 320 k-points, 80-point k-mesh for the optics, 200 bands, k·p interpolation between the k-points): 3.2 min on 4 vCPUs (AMD EPYC)."]}}